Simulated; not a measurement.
{"step": "SiH2I2* → SiHI2* + H*", "covered_by": "iPr-amd*, 2 in the cell, or 1.3 a nm²", "abbreviations": {"iPr-amd": "N,N'-diisopropylacetamidinate, C8H17N2"}, "face": "NiSi(111)", "about": "Part of a network of reactions for the thermal atomic layer deposition of NiSi on itself. The slab was cut from the crystal at rev-vdW-DF2's lattice (a = 5.156, b = 3.364, c = 5.600 Å), and is 8.2 Å thick, with its lowest 57% of atoms held and Ni and Si outermost. In rev-vdW-DF2 it had the lowest surface energy, by only 1 to 3%, of 39 endings of 9 low-index faces that aren't polar, each in its smallest cell, at chemical potentials midway between those of the film's equilibria with its two neighbouring solids. In rev-vdW-DF2's tests of this slab with Cl, CO and an adatom, a finer k-mesh than the energies' moved an energy of adsorption by up to 0.01 eV (0.8%), a wider cell (where the site was the same) by 0.009 eV (0.7%), and more held layers by 0.03 eV (2.3%), where the percentages are of those energies' mean size.", "method": "Plane-wave PAW DFT in our DFT code. rev-vdW-DF2 made the structures and vibrations, from starts that learned potentials proposed, and r²SCAN+rVV10, optB88-vdW and RPBE are single points on those structures. optB88-vdW is close kin to rev-vdW-DF2, so their agreement shows little. RPBE has no dispersion, so it binds large fragments too weakly, to the slab and to each other. A star marks what is adsorbed. Energies are electronic, with no zero-point energy unless they say so. PET-MAD ran with D3 dispersion. The slab is Ni56Si64, with its lowest 68 atoms held, in a cell of 1.54 nm² by 27.5 Å, with a dipole correction. Its k-mesh is 2×2 shifted for structures and 3×3 shifted for energies, which are extrapolated from a Gaussian smearing of 0.2 eV. Each energy had a search for lower electronic states. rev-vdW-DF2's also tested for a magnet, and the other methods have spin only where it found one. In a bond or a structure the slab's atoms are marked (s) and the layer's (l), and z is from the slab's highest atom under the layer alone. Atoms count as bonded within 1.22 times the sum of their covalent radii plus 0.1 Å, and hollows of different stacking aren't told apart. Wavenumbers are with the slab held still, so by the reduced mass the stretch of a bond to one of its atoms is too low, by up to about half where that atom is much the lighter. The layer is held still too, so the stretch of a heavy atom's bond to one of its light atoms can be several times too low. The layer's copies are spectators, and whatever the equation names is added to them. Every structure has that same count, which stay whole on the slab but are arranged anew, and its energy is taken against the layer alone, as its own search arranged it, which needn't be the lowest way. What is added can squeeze the spectators into the rest of a small cell, which can cost more than on a wide face at this coverage. Only a metal atom that is added, bare or in a complex, may bond to spectators, and not if one of its ligands is their like. Any other bond to one counts as another species, and so as another step. Whether such a layer would form, or last at a process's temperature, isn't tested here. Each reactant and product is at its lowest found, in a cell of its own with the whole layer. But SiH2I2* was sought by landing the free molecule, so a lower form may lie behind a barrier. A path may pass through such a form, and the values still count from the given one.", "the_layer_alone_in_rev-vdW-DF2": {"copies_by_their_bonds": {"N to 1 Ni; N to 1 Si": 2}}, "search": "The learned potential PET-MAD began 18 scans and 40 guesses with the bonds half made, tried tops in 160 further arrangements of the spectators, and refined the lowest. DFT tried 3 of its lowest paths, and a lower one may exist. Moves between sites, of the spectators too, are taken to be faster than the step.", "known_errors": ["Against 15 barriers of small molecules on Ru, Rh, Ir and NiAl, derived from measurements (three are those of functionals that match molecular beams, one of them RPBE), the mean absolute error was 0.41 eV (46% of the mean size) in rev-vdW-DF2, 0.50 (55%) in r²SCAN+rVV10, 0.35 (39%) in optB88-vdW and 0.16 (18%) in RPBE. On average rev-vdW-DF2 put the 7 from the gas 0.56 eV (77%) too low, the 5 splittings on the surface 0.29 eV (31%) too low and the 3 recombinations 0.28 eV (22%) too high. In rev-vdW-DF2, 29 differences between them of over 0.2 eV (0.87 on average) were 58% off, and 86% had the right sign. So rev-vdW-DF2 missed our pass mark (0.2 eV and 25%, with differences under 50% off and 85% right in sign). RPBE met it. Trends between faces are barely tested. No measured case had a halogen, a precursor or a large ligand, or was on Mo or a silicide.", "That check is of clean faces. Among spectators only two values were checked, water's binding among O on Ru and CO's barrier to burning among O on Rh (with 0.44 of a layer, against the measured 0.5), and the mean absolute error was 0.18 eV (20% of the mean size) in rev-vdW-DF2, 0.33 (37%) in r²SCAN+rVV10, 0.18 (21%) in optB88-vdW and 0.27 (30%) in RPBE. These are too few for a pass.", "A lower arrangement may exist. A fragment that is no step's reactant has seldom had such a start.", "Of 161 random states and tops on covered faces, a search twice as long from another seed found one lower by over 0.1 eV for 29 (18%), by 1.12 eV at most, and only a higher one for 25. It found one for 1 of the 2 that had none.", "In 14 random cases with no spin in the narrower cells, VASP's r²SCAN+rVV10 gave the saddles' heights over their two ends within 0.008 eV of this program's on average (1.0% of their mean size), and 0.04 eV at worst."], "outcome": "The top is a saddle that was converged on DFT's forces, with a negative curvature along its mode. DFT relaxations from its two sides gave the structures before and after it. Those could stop at 0.05 eV/Å, so either may be a shelf and no true minimum.", "top_above_the_reactants_eV": {"covered": {"rev-vdW-DF2": 0.12, "r²SCAN+rVV10": -0.1, "optB88-vdW": 0.24, "RPBE": 1.01, "range": "1.11 eV, 302% of their mean size (0.34 eV without RPBE)"}}, "top_above_the_free_molecule_eV": {"covered": {"rev-vdW-DF2": -0.51, "r²SCAN+rVV10": -0.75, "optB88-vdW": -0.57, "RPBE": 1.37, "range": "2.12 eV, 265% of their mean size (0.24 eV without RPBE)", "signs": "differ, but only by RPBE's"}}, "top_above_the_products_eV": {"covered": {"rev-vdW-DF2": 1.29, "r²SCAN+rVV10": 1.34, "optB88-vdW": 1.31, "RPBE": 1.3, "range": "0.05 eV, 4% of their mean size (0.05 eV without RPBE)"}}, "reaction_energy_eV": {"covered": {"rev-vdW-DF2": -1.16, "r²SCAN+rVV10": -1.44, "optB88-vdW": -1.06, "RPBE": -0.29, "range": "1.15 eV, 116% of their mean size (0.38 eV without RPBE)", "signs": "agree"}, "clean": {"rev-vdW-DF2": -1.38, "r²SCAN+rVV10": -1.54, "optB88-vdW": -1.3, "RPBE": -1.2}}, "rates": {"about": "By transition-state theory, at kT/h over the highest in free energy of the top and the two sides, with no tunnelling, diffusion or count of equivalent paths. Where two fragments meet, a constant is per site, and is to be multiplied by both coverages. The adsorbate's atoms vibrate harmonically on a rigid slab, with imaginary modes and those under 50 cm⁻¹ raised to that, which understates the entropy of what is loosely bound. They leave out the layer's own vibrations and the entropy of its arrangements.", "°C": [200, 300, 400], "forward": {"rev-vdW-DF2_zero_point_change_to_the_top_eV": -0.05, "rev-vdW-DF2_prefactor_over_the_top_at_300_°C_per_s": "1.3e+12", "log10_rate_constant_per_s": {"rev-vdW-DF2": [11.3, 11.4, 11.5], "r²SCAN+rVV10": [13.0, 13.1, 13.1], "optB88-vdW": [10.0, 10.4, 10.6], "RPBE": [1.8, 3.6, 4.9], "range": [11.2, 9.5, 8.2], "range_without_RPBE": [3.0, 2.7, 2.5]}}, "backward": {"rev-vdW-DF2_zero_point_change_to_the_top_eV": -0.02, "rev-vdW-DF2_prefactor_over_the_top_at_300_°C_per_s": "2.7e+12", "log10_rate_constant_per_s": {"rev-vdW-DF2": [-1.0, 1.3, 3.0], "r²SCAN+rVV10": [-2.3, 0.5, 2.5], "optB88-vdW": [-1.3, 1.1, 2.8], "RPBE": [-1.2, 1.2, 2.9], "range": [1.3, 0.8, 0.5], "range_without_RPBE": [1.3, 0.8, 0.5]}}, "from_the_gas": {"about": "Of an ideal gas that is trapped at every collision, and then either leaves or takes this step, on 15 sites a nm². It assumes a free way to where the path begins, which may be a ready hole in the layer, so the real chance may be orders of magnitude lower.", "collisions_per_site_and_s_at_10_Pa": [4800.0, 4400.0, 4000.0], "log10_chance_per_collision_if_the_way_in_is_free": {"rev-vdW-DF2": [-0.1, -0.4, -0.9], "r²SCAN+rVV10": [0.0, 0.0, 0.0], "optB88-vdW": [0.0, -0.2, -0.5], "RPBE": [-19.5, -16.8, -14.9], "range": [19.5, 16.8, 14.9], "range_without_RPBE": [0.1, 0.4, 0.9]}}}, "in_rev-vdW-DF2": {"apart": {"SiH2I2*": "it lies clear of the slab", "H*": "H to 1 Si", "SiHI2*": "Si to 1 Ni and 1 Si"}, "along_the_path": {"before": {"eV_against_the_top_on_the_structures_mesh": -0.13, "parting_Si2–H3_Å": 1.49, "bonded": "no bond to the slab"}, "top": {"eV_against_the_top_on_the_structures_mesh": 0.0, "parting_Si2–H3_Å": 1.59, "bonded": "I to 1 Si; Si to 1 Ni; H to 1 Ni"}, "after": {"eV_against_the_top_on_the_structures_mesh": -0.55, "parting_Si2–H3_Å": 2.98, "bonded": "I to 1 Si; Si to 1 Ni and 1 Si; H to 1 Ni and 1 Si"}}, "at_the_top": {"bonds_to_the_slab_Å": {"I1–Si(s)": [3.07], "Si2–Ni(s)": [2.65], "H3–Ni(s)": [1.69]}, "own_bonds_Å": {"I1–Si2": 2.54, "Si2–H3": 1.59, "Si2–H4": 1.49, "Si2–I5": 2.54}, "bader_charge_e": -0.15, "bader_charges_e": {"I1": -0.41, "Si2": 1.86, "H3": -0.52, "H4": -0.62, "I5": -0.46}, "work_function_eV": {"the_layer_alone": 3.34, "with_it": 3.7}, "wavenumbers_cm-1": "40i 21 34 37 49 70 161 234 308 482 623 642 1085 1416 2105", "to_the_nearest_spectators_Å": ["I5–H(l) 3.29", "I5–C(l) 3.69"], "structure_Å": "I1 0.00 0.00 2.71; Si2 -1.78 -1.79 2.42; H3 -1.34 -3.07 1.58; H4 -3.02 -0.99 2.21; I5 -2.06 -2.72 4.77; Si(s) -0.29 -0.94 -0.20; Ni(s) -1.67 -2.76 -0.05; H(l) -5.30 -2.50 4.31; C(l) -2.07 -6.07 3.24"}}, "notes": ["SiH2I2* is bound differently on the clean face (I to 1 Si), so the two faces' values are of unlike states.", "Some of the clean face's values are from a cell of another width.", "The clean face's top is no saddle.", "The two faces' tops are bound in unlike ways, so their difference includes a change of path.", "Where a top lies below the reactants or the products, the barrier is only the rise to the higher of those.", "In RPBE the reactant lies above the free molecule at this structure, so barriers and rates from that state mean little there."], "doubts": ["The barrier to getting through the layer from the gas has no estimate here, and may be what limits this step.", "Some of these results are doubtful; see the notes after them."], "notes_on_the_results": {"doubts": ["In rev-vdW-DF2 1 of 5 starts of SiH2I2* didn't stay as they were. The lowest of those became SiHI2* + H*, 0.78 eV below the given state, which may be short-lived.", "In rev-vdW-DF2 1 of 3 starts of SiH2I2* on the clean face didn't stay as they were. The lowest of those became SiH2I* + I*, 1.44 eV below the given state, which may be short-lived.", "In rev-vdW-DF2 1 of 5 starts of SiHI2* on the clean face didn't stay as they were. The lowest of those became SiI2* + H*, 0.13 eV below the given state, which may be short-lived."]}, "run_times": ["a search for a fragment's layers with the learned potential PET-MAD (228 atoms): 4,192 s on 16 vCPUs (AMD EPYC).", "anneals by molecular dynamics, and relaxations with a learned potential, and not DFT (174 atoms): 88 s on one shared H100.", "relaxations with a learned potential, and not DFT (174 atoms): 2 s on one shared H100.", "rev-vdW-DF2 relaxation of a slab in our DFT code, 4 runs (174 atoms): 318 to 653 s each on 16 vCPUs (AMD EPYC).", "rev-vdW-DF2 single point on a slab in our DFT code, with a search for lower electronic states, 3 runs (174 to 179 atoms): 90 to 1,865 s each on 16 vCPUs (AMD EPYC, Intel Xeon).", "a search for a fragment's poses with the learned potential PET-MAD (125 atoms): 638 s on 16 vCPUs (Intel Xeon).", "a search for a step's saddles with the learned potential PET-MAD, 2 runs (125 to 179 atoms): 3,175 to 3,545 s each on 16 vCPUs (AMD EPYC).", "a search for a fragment's poses among spectators with the learned potential PET-MAD (179 atoms): 2,795 s on 16 vCPUs (Intel Xeon).", "rev-vdW-DF2 search for a saddle and its ends in our DFT code, with the learned potential PET-MAD choosing the steps (179 atoms): 2,618 s on 16 vCPUs (AMD EPYC).", "r²SCAN+rVV10 single point on a slab in our DFT code, with a search for lower electronic states, 2 runs (174 to 179 atoms): 488 to 541 s each on 16 vCPUs (AMD EPYC, Intel Xeon).", "optB88-vdW single point on a slab in our DFT code, with a search for lower electronic states, 2 runs (174 to 179 atoms): 142 to 154 s each on 16 vCPUs (AMD EPYC, Intel Xeon).", "RPBE single point on a slab in our DFT code, with a search for lower electronic states, 2 runs (174 to 179 atoms): 78 to 115 s each on 16 vCPUs (AMD EPYC).", "rev-vdW-DF2 force constants of an adsorbate by finite differences in our DFT code (179 atoms): 1,315 s on 16 vCPUs (Intel Xeon)."]}